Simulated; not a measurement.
{"material": "amorphous Al₀.₅P₀.₅O₁.₄₅N₀.₃₆ on InGaAs₂", "family": "amorphous insulators on silicon, germanium and other cubic channels", "design": {"channel": "InGaAs2", "host": "P", "guest": "Al", "share": 0.5, "nitrogen": 0.2}, "what": "one cell of amorphous Al₀.₅P₀.₅O₁.₄₅N₀.₃₆", "formula": "Al21N16O60P21", "method": "Quenched from the melt with the learned potential PET-MAD, which also gave the vibrations, and relaxed with its cell in r²SCAN (our DFT code). The gap with vibrations is from one snapshot, so its difference from the gap at rest is noisy. A gap is at Γ. It passes over one filled level for every 20 anions, and up to as many empty ones that are spread over fewer than ten atoms. The optical permittivity is from r²SCAN in VASP.", "check_against_measurements": {"summary": "This method failed its check, against internal photoemission from one group on 12 channels and photoemission from seven groups on silicon. Between channels, a change in the insulator's conduction edge over the channel's valence edge was 0.68 eV off (root mean square), where 0.5 was allowed and predicting no change gives 0.70. A change of insulator was 0.69 eV off for electrons, against 0.64, and 0.87 for holes, against 0.92. Without silica, both were about twice as far off as predicting no change. Against internal photoemission, the conduction edges of insulators other than silica lay 0.5 eV too low on silicon, on average, and 0.5 eV too high on germanium. Barriers for holes were 0.7 eV too high on average, and Al₂O₃'s and HfO₂'s on silicon 0.9 to 2.3 eV too high. Nine of the alloy channels weren't compared, SiGe among them. The channel's gap, which the barrier for electrons subtracts, is unchecked, as are the density, the permittivity and the bonds.", "properties": {}}, "caveats": ["By our own rule, a cell is partly crystallised if its cations' strongest Bragg peak is over half a perfect crystal's. Glassy ones have 0.15 to 0.4 of it, and some lie between.", "The hybrid's gaps of these glasses can miss those of real films by about 2 eV either way. Silica's is 9.9 eV against a measured 8.9 (Afanas'ev and Stesmans, 2000)."], "quench_ps": 14.4, "partly_crystallised": false, "density_g_cm3": 2.252, "optical_permittivity_zz": 2.35, "gap_ev": {"r2scan": 4.291, "hse06": 5.215, "dielectric_dependent_pbe0": 7.587, "dielectric_dependent_pbe0_with_vibrations": 7.246}, "cations": {"Al": {"anions_around": 4.095, "median_bond_angstrom": 1.785}, "P": {"anions_around": 3.905, "median_bond_angstrom": 1.548}}, "largest_force_left_ev_angstrom": 0.052, "structure_from_learned_potential": {"lattice_angstrom": [[12.087, 0.0, 0.0], [0.0, 12.087, 0.0], [0.0, 0.0, 12.087]], "sites_fractional": [["O", 0.5735, 0.2291, 0.696], ["Al", 0.7934, 0.3859, 0.6448], ["P", 0.359, 0.6261, 0.7496], ["Al", 0.7098, 0.1501, 0.9687], ["O", 0.8569, 0.8537, 0.9247], ["O", 0.7749, 0.3417, 0.1668], ["O", 0.1822, 0.4267, 0.2751], ["O", 0.1701, 0.0299, 0.8554], ["O", 0.7639, 0.9204, 0.5423], ["P", 0.9805, 0.8792, 0.2887], ["N", 0.0004, 0.5653, 0.6208], ["P", 0.8376, 0.1929, 0.4381], ["O", 0.7278, 0.4429, 0.3484], ["N", 0.5739, 0.1806, 0.2731], ["P", 0.4646, 0.4548, 0.8934], ["Al", 0.4036, 0.3432, 0.4115], ["O", 0.8283, 0.2236, 0.9971], ["Al", 0.8603, 0.4846, 0.3051], ["N", 0.0909, 0.843, 0.9277], ["P", 0.6255, 0.2976, 0.791], ["N", 0.5442, 0.129, 0.4799], ["N", 0.7964, 0.1639, 0.5539], ["N", 0.7993, 0.5239, 0.7135], ["O", 0.4303, 0.7014, 0.4283], ["O", 0.4963, 0.8842, 0.8003], ["N", 0.5592, 0.5704, 0.5092], ["P", 0.5693, 0.0813, 0.3562], ["O", 0.0859, 0.6466, 0.2074], ["P", 0.1516, 0.7039, 0.2959], ["N", 0.3214, 0.0968, 0.4417], ["O", 0.3365, 0.4721, 0.4444], ["O", 0.755, 0.2364, 0.3558], ["P", 0.9827, 0.479, 0.524], ["O", 0.9263, 0.5373, 0.4258], ["O", 0.2723, 0.1403, 0.9865], ["O", 0.6684, 0.006, 0.3606], ["O", 0.9506, 0.8224, 0.18], ["O", 0.3951, 0.265, 0.5369], ["Al", 0.8585, 0.5291, 0.0495], ["P", 0.85, 0.9598, 0.8614], ["O", 0.684, 0.81, 0.6991], ["O", 0.9361, 0.2149, 0.1647], ["P", 0.4133, 0.1388, 0.5246], ["Al", 0.195, 0.4887, 0.4061], ["P", 0.0797, 0.9737, 0.9366], ["O", 0.7376, 0.5282, 0.9692], ["Al", 0.5677, 0.7643, 0.7774], ["Al", 0.6304, 0.4498, 0.4552], ["P", 0.7217, 0.9223, 0.6583], ["O", 0.636, 0.1188, 0.085], ["O", 0.0963, 0.4316, 0.491], ["O", 0.6769, 0.3591, 0.5594], ["O", 0.8335, 0.9501, 0.7338], ["Al", 0.3828, 0.7818, 0.3123], ["O", 0.4744, 0.6719, 0.7164], ["N", 0.5964, 0.6379, 0.3013], ["P", 0.6093, 0.7426, 0.2211], ["Al", 0.2385, 0.807, 0.9006], ["O", 0.9657, 0.3736, 0.2903], ["O", 0.5392, 0.3697, 0.3743], ["O", 0.7506, 0.31, 0.7641], ["O", 0.4664, 0.0105, 0.3124], ["Al", 0.3516, 0.259, 0.0239], ["Al", 0.6579, 0.3273, 0.2745], ["O", 0.6346, 0.6667, 0.8635], ["Al", 0.6966, 0.5357, 0.8252], ["P", 0.2228, 0.3145, 0.2347], ["N", 0.4877, 0.5329, 0.9896], ["O", 0.1755, 0.6321, 0.3963], ["O", 0.3807, 0.5041, 0.8001], ["O", 0.3871, 0.0722, 0.8337], ["O", 0.2579, 0.323, 0.1139], ["O", 0.036, 0.9899, 0.2661], ["P", 0.5541, 0.1972, 0.1443], ["O", 0.4121, 0.0717, 0.6313], ["P", 0.2945, 0.0431, 0.9105], ["Al", 0.7309, 0.8757, 0.3979], ["N", 0.1225, 0.2203, 0.2451], ["O", 0.7012, 0.8206, 0.26], ["O", 0.2683, 0.0354, 0.2409], ["O", 0.3204, 0.8928, 0.3804], ["O", 0.2615, 0.7388, 0.2446], ["Al", 0.1339, 0.0688, 0.1927], ["O", 0.3059, 0.9262, 0.9601], ["Al", 0.6505, 0.2078, 0.5692], ["Al", 0.4048, 0.5803, 0.5213], ["O", 0.3234, 0.2832, 0.3052], ["Al", 0.6111, 0.6106, 0.0019], ["N", 0.8547, 0.5751, 0.1908], ["Al", 0.4905, 0.0108, 0.7391], ["O", 0.9269, 0.3956, 0.0414], ["O", 0.6359, 0.0135, 0.6836], ["N", 0.2864, 0.6988, 0.8245], ["O", 0.3135, 0.5958, 0.6322], ["P", 0.5682, 0.6717, 0.4238], ["O", 0.7598, 0.033, 0.9035], ["O", 0.6285, 0.7772, 0.462], ["P", 0.9103, 0.5975, 0.7074], ["O", 0.9494, 0.6489, 0.0128], ["O", 0.9685, 0.0185, 0.8788], ["O", 0.0913, 0.0258, 0.0513], ["N", 0.5805, 0.4224, 0.8158], ["P", 0.9937, 0.2524, 0.2815], ["O", 0.4049, 0.343, 0.9201], ["N", 0.9304, 0.6938, 0.7825], ["Al", 0.952, 0.6777, 0.1579], ["O", 0.4396, 0.1728, 0.0991], ["O", 0.8849, 0.885, 0.3679], ["Al", 0.9641, 0.7494, 0.9101], ["O", 0.9111, 0.3779, 0.56], ["O", 0.0797, 0.8049, 0.3423], ["O", 0.5773, 0.3214, 0.1386], ["P", 0.8634, 0.2987, 0.0913], ["O", 0.4932, 0.8029, 0.2229], ["O", 0.6133, 0.222, 0.8923], ["P", 0.3369, 0.013, 0.3466], ["O", 0.6327, 0.7107, 0.1009], ["N", 0.957, 0.1804, 0.3858]]}, "structure_after_r2scan": {"lattice_angstrom": [[11.838, 0.067, 0.104], [0.067, 12.194, 0.031], [0.104, 0.031, 12.266]], "sites_fractional": [["O", 0.5724, 0.2322, 0.6975], ["Al", 0.7909, 0.3919, 0.6454], ["P", 0.3608, 0.6222, 0.7517], ["Al", 0.7136, 0.1533, 0.968], ["O", 0.8538, 0.8522, 0.9189], ["O", 0.7718, 0.3416, 0.1637], ["O", 0.1825, 0.426, 0.2733], ["O", 0.171, 0.0326, 0.8581], ["O", 0.7649, 0.9161, 0.5444], ["P", 0.9796, 0.8801, 0.2851], ["N", 0.995, 0.572, 0.6125], ["P", 0.8368, 0.1909, 0.4355], ["O", 0.7274, 0.4413, 0.3456], ["N", 0.5742, 0.1763, 0.2745], ["P", 0.4647, 0.4542, 0.8963], ["Al", 0.3998, 0.3416, 0.4146], ["O", 0.8337, 0.2264, 0.9956], ["Al", 0.8608, 0.4857, 0.3022], ["N", 0.0923, 0.8451, 0.9263], ["P", 0.6276, 0.2973, 0.7903], ["N", 0.5414, 0.1307, 0.4805], ["N", 0.7945, 0.1611, 0.5496], ["N", 0.7988, 0.5259, 0.7172], ["O", 0.4279, 0.7011, 0.4302], ["O", 0.4851, 0.8782, 0.7902], ["N", 0.56, 0.569, 0.506], ["P", 0.5692, 0.0803, 0.3596], ["O", 0.0885, 0.6514, 0.2008], ["P", 0.1528, 0.7049, 0.2897], ["N", 0.3148, 0.095, 0.4434], ["O", 0.3355, 0.4728, 0.4448], ["O", 0.7541, 0.2367, 0.3549], ["P", 0.98, 0.4833, 0.5202], ["O", 0.9237, 0.5386, 0.422], ["O", 0.2746, 0.1391, 0.9879], ["O", 0.6704, 0.0049, 0.3656], ["O", 0.9474, 0.8238, 0.1797], ["O", 0.3852, 0.2626, 0.537], ["Al", 0.8618, 0.5299, 0.0509], ["P", 0.8478, 0.9598, 0.8603], ["O", 0.687, 0.8095, 0.7034], ["O", 0.9357, 0.2154, 0.1651], ["P", 0.4064, 0.1375, 0.5248], ["Al", 0.1947, 0.4901, 0.4], ["P", 0.0793, 0.9743, 0.9382], ["O", 0.7396, 0.5295, 0.9717], ["Al", 0.5664, 0.7616, 0.778], ["Al", 0.6306, 0.4471, 0.4539], ["P", 0.7224, 0.9204, 0.6594], ["O", 0.6448, 0.1262, 0.0881], ["O", 0.0965, 0.4355, 0.4884], ["O", 0.676, 0.3602, 0.5599], ["O", 0.8338, 0.9524, 0.7339], ["Al", 0.3826, 0.7835, 0.3166], ["O", 0.4805, 0.6629, 0.7193], ["N", 0.598, 0.6391, 0.3022], ["P", 0.6118, 0.7437, 0.2234], ["Al", 0.2436, 0.8089, 0.8976], ["O", 0.9645, 0.3722, 0.2899], ["O", 0.539, 0.3648, 0.3789], ["O", 0.7546, 0.308, 0.759], ["O", 0.4661, 0.0086, 0.3188], ["Al", 0.3553, 0.2562, 0.0247], ["Al", 0.6567, 0.3264, 0.2754], ["O", 0.6352, 0.6696, 0.8681], ["Al", 0.6964, 0.5369, 0.8314], ["P", 0.2259, 0.3142, 0.2344], ["N", 0.489, 0.5326, 0.9894], ["O", 0.1729, 0.6317, 0.3885], ["O", 0.3786, 0.5018, 0.805], ["O", 0.3894, 0.0737, 0.8326], ["O", 0.2639, 0.3229, 0.1158], ["O", 0.0342, 0.9899, 0.2616], ["P", 0.5553, 0.1969, 0.1486], ["O", 0.406, 0.0716, 0.6306], ["P", 0.2964, 0.0441, 0.9111], ["Al", 0.7316, 0.8741, 0.3995], ["N", 0.1245, 0.2208, 0.2418], ["O", 0.7049, 0.8195, 0.2617], ["O", 0.268, 0.0346, 0.2436], ["O", 0.3152, 0.8929, 0.3824], ["O", 0.2664, 0.7399, 0.2429], ["Al", 0.1342, 0.0694, 0.1901], ["O", 0.3097, 0.9271, 0.9578], ["Al", 0.6475, 0.21, 0.5695], ["Al", 0.4029, 0.5794, 0.5213], ["O", 0.3253, 0.283, 0.3069], ["Al", 0.611, 0.6136, 0.0049], ["N", 0.8569, 0.5751, 0.1896], ["Al", 0.4845, 0.0062, 0.7343], ["O", 0.9313, 0.3959, 0.0435], ["O", 0.6327, 0.0105, 0.6829], ["N", 0.2862, 0.6967, 0.8249], ["O", 0.3155, 0.5924, 0.6363], ["P", 0.5692, 0.6707, 0.4236], ["O", 0.7556, 0.0329, 0.9038], ["O", 0.6297, 0.7744, 0.4621], ["P", 0.9107, 0.5995, 0.707], ["O", 0.9492, 0.6525, 0.0125], ["O", 0.9665, 0.0187, 0.8803], ["O", 0.0895, 0.0257, 0.051], ["N", 0.5834, 0.4216, 0.8188], ["P", 0.9933, 0.2523, 0.2793], ["O", 0.4062, 0.3429, 0.9236], ["N", 0.9368, 0.6906, 0.7833], ["Al", 0.9504, 0.6806, 0.155], ["O", 0.4422, 0.1688, 0.0999], ["O", 0.8853, 0.8854, 0.3682], ["Al", 0.9656, 0.7495, 0.9085], ["O", 0.9093, 0.3839, 0.5596], ["O", 0.0803, 0.8056, 0.3364], ["O", 0.5696, 0.3215, 0.1467], ["P", 0.8648, 0.2995, 0.0904], ["O", 0.4947, 0.8058, 0.2275], ["O", 0.6162, 0.2228, 0.8906], ["P", 0.3333, 0.0122, 0.3495], ["O", 0.6332, 0.7105, 0.1046], ["N", 0.959, 0.1793, 0.3827]]}, "run_times": ["r²SCAN and HSE06 on the channel's crystal in our DFT code (8 atoms): 279 s on 16 vCPUs (AMD EPYC).", "melt, quench and vibrations of the glass with PET-MAD, 6 runs (118 atoms): 2,009 to 2,146 s each on 4 vCPUs (AMD EPYC).", "r²SCAN relaxation of the glass in our DFT code, 6 runs (118 atoms): 98 to 514 s each on 16 vCPUs (AMD EPYC, Intel Xeon).", "levels of the glass in our DFT code, once with HSE06 and twice with dielectric-dependent PBE0, 6 runs (118 atoms): 332 to 387 s each on 16 vCPUs (AMD EPYC, Intel Xeon).", "melt and quench of the insulator on the channel with PET-MAD, 10 runs (268 atoms): 627 to 3,423 s each on 16 vCPUs (AMD EPYC, Intel Xeon).", "r²SCAN relaxation of the stack in our DFT code, 10 runs (268 atoms): 294 to 1,040 s each on 16 vCPUs (AMD EPYC, Intel Xeon)."]}